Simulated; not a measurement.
{"molecule": "CHF2CH2", "what": "The cross section and rate for the ionisation of 2,2-difluoroethyl radical by electrons, with its polarisability, in the gas", "formula": "C2H3F2", "smiles": "[CH2]C(F)F", "about": "Each species is calculated as one molecule in vacuum, in its lowest form found. Molecules are chosen to fill series, and some have never been made.", "series": ["The ions of fluoroethyl radicals, in the gas"], "method": {"structure": "The lowest form found of the neutral, a doublet, from starts that the learned potential OrbMol-v2 proposed. It was relaxed in ωB97X-D3(BJ), in PySCF.", "cross_section": "The binary-encounter-Bethe (BEB) model of Kim and Rudd (Phys. Rev. A 50, 3954), a formula with no fitted constant, on the binding and kinetic energies of Hartree–Fock orbitals from PySCF 2.15.1. Those are in def2-TZVP. The level with the largest share (100%) of the orbital that ωB97X-D3(BJ)'s ion lacks is moved to ωB97M-V's vertical ionisation energy, as is any that lies above that, and the others keep Hartree–Fock's energies, which are often too deep. The rates depend strongly on those levels, so they're rougher than the peak. It's the total over all the ions that a collision gives, but leaves out excitation followed by autoionisation. Orbitals of like energies are listed together.", "on_G₀W₀'s_levels": "The same sum, on ωB97X-D3(BJ)'s orbitals in that basis, with their binding energies from PySCF's G₀W₀ (density-fitted, by analytic continuation), and with no level moved. Each estimates a band of the photoelectron spectrum, without spin–orbit coupling, though beyond about 20 eV a real band often breaks up into satellites. Levels that DFT puts deeper than 40 eV only keep DFT's energies, and are marked so. A level's make-up is Löwdin's, in the free atoms' orbitals. Each spin has levels of its own, which only roughly stand for the ion's multiplets.", "dipole_and_polarisability": "ωB97M-V without its VV10 term, in PySCF, with all electrons in x2c-TZVPPall and diffuse functions. The polarisability is the electronic part alone, from the dipole in small static fields."}, "checks_against_measurements": ["On 13 measured peak cross sections of main-group molecules (etchants, CO2 and halides of Si, Ga, Ge and Sn), BEB on Hartree–Fock's levels is off by a mean of 1.54 Å² (20.6%), and it misses the limits that were set beforehand (20% in values, 50% in their differences, and 85% of those with the right sign). Its mean signed error is -9.8%, and its largest is 3.71 Å². Its differences between related molecules are 38% off, and 10 of the 11 that are clearly not zero have the right sign. On those 13, BEB on G₀W₀'s levels is off by 22.7%, and misses the limits too. On 7 more (alcohols, oxides of nitrogen and C2H2), which are too few to judge, the two are off by 12.5% and 20.6%, or 16.1% and 19.5% with a rough value for SiMe4.", "The rates, and the cross sections away from the peak, aren't checked.", "On 240 measured photoelectron bands up to 20 eV, of 50 small closed-shell molecules with no metal (matched in order), G₀W₀ is off by a mean of 0.24 eV (1.6%) and at most 1.0 eV, which passes the limit of 3% that was set beforehand. On 58 measured first bands of closed shells, many with heavy atoms, G₀W₀ is off by a mean of 0.15 eV (1.3%) and at most 0.5 eV, which passes the limit of 3% that was set beforehand. Radicals' aren't checked.", "On 16 measured polarisabilities (of hydrides, halides, three metallocenes and OsO4), ωB97M-V is off by a mean of 0.31 Å³ (3.6%), which passes the limit of 6% that was set beforehand, as do its trends. It had no case like this one, so this counts as unchecked."], "vertical_ionisation_energy_eV": {"ωB97M-V": 10.15, "PBE0-D3(BJ)": 10.34, "r²SCAN-D4": 10.39, "B2GP-PLYP-D3(BJ)": 10.25, "CCSD(T)": 10.26}, "Hartree–Fock_orbitals_[binding_eV,kinetic_eV,electrons]": [[11.4, 37.3, 1, "moved to the ionisation energy"], [14.5, 57.9, 2], [15.9, 44.8, 1], [16.2, 47.7, 1], [16.8, 71.7, 1], [17.0, 79.3, 1], [17.0, 90.0, 1], [17.2, 60.3, 1], [18.0, 85.2, 2], [19.7, 61.7, 2], [20.4, 75.3, 2], [21.0, 58.3, 2], [23.3, 50.7, 1], [24.3, 56.4, 1], [27.7, 53.6, 1], [29.0, 47.9, 1], [43.2, 105.6, 2], [44.9, 95.3, 2], [308.4, 436.1, 4], [715.7, 1013.4, 4]], "BEB_cross_section_Å²": {"12 eV": 0.109, "15 eV": 0.297, "20 eV": 1.01, "30 eV": 2.9, "50 eV": 4.99, "70 eV": 5.8, "100 eV": 6.1, "200 eV": 5.39, "500 eV": 3.45, "1000 eV": 2.17}, "its_peak": {"eV": 102, "Å²": 6.1}, "BEB_rate_coefficient_for_Maxwellian_electrons_m³_per_s": {"kT = 2 eV": {"value": 5.7e-17, "with_the_methods'_highest_and_lowest_ionisation_energies": [5e-17, 5.7e-17]}, "kT = 3 eV": {"value": 5.2e-16, "with_the_methods'_highest_and_lowest_ionisation_energies": [4.8e-16, 5.2e-16]}, "kT = 5 eV": {"value": 4.2e-15, "with_the_methods'_highest_and_lowest_ionisation_energies": [4e-15, 4.2e-15]}, "kT = 10 eV": {"value": 2.8e-14, "with_the_methods'_highest_and_lowest_ionisation_energies": [2.8e-14, 2.8e-14]}}, "on_G₀W₀'s_levels": {"G₀W₀_levels_[binding_eV,kinetic_eV,electrons,make-up]": [[10.3, 39.5, 1, "89% C 2p"], [13.3, 68.3, 2, "55% F 2p, 25% C 2p"], [14.8, 87.9, 2, "90% F 2p"], [15.0, 73.0, 2, "70% F 2p"], [15.5, 82.9, 2, "90% F 2p"], [16.0, 47.8, 2, "40% C 2p, 34% F 2p"], [17.9, 53.9, 2, "42% F 2p, 38% C 2p"], [18.7, 76.4, 2, "74% F 2p"], [19.2, 53.2, 2, "45% F 2p, 36% C 2p"], [21.5, 53.1, 1, "27% F 2p, 26% C 2s"], [22.0, 56.7, 1, "30% F 2p, 26% C 2s"], [24.9, 53.0, 1, "49% C 2s"], [25.5, 50.0, 1, "53% C 2s"], [37.3, 106.1, 2, "84% F 2s"], [39.0, 93.9, 2, "73% F 2s"], [282.3, 435.6, 4, "99% C 1s", "DFT's"], [673.9, 1012.8, 4, "100% F 1s", "DFT's"]], "BEB_cross_section_Å²": {"12 eV": 0.0931, "15 eV": 0.329, "20 eV": 1.37, "30 eV": 3.56, "50 eV": 5.84, "70 eV": 6.68, "100 eV": 6.95, "200 eV": 6.08, "500 eV": 3.86, "1000 eV": 2.42}, "its_peak": {"eV": 98, "Å²": 6.95}, "BEB_rate_coefficient_for_Maxwellian_electrons_m³_per_s": {"kT = 2 eV": 6.1e-17, "kT = 3 eV": 6.2e-16, "kT = 5 eV": 5.2e-15, "kT = 10 eV": 3.4e-14}, "agreement": "Its first level, at 10.30 eV, is 1% above ωB97M-V's vertical ionisation energy. Its peak is 14% above that on Hartree–Fock's levels, and its rate at kT = 3 eV is 19% above theirs."}, "in_ωB97M-V": {"dipole_moment_D": 2.22, "mean_polarisability_Å³": 4.32}, "atoms_in_ωB97X-D3(BJ)_Å": "C 0.000 0.000 0.000; C -1.455 -0.017 -0.263; F -1.737 -0.776 -1.379; F -2.120 -0.602 0.777; H 0.441 -0.810 0.566; H 0.625 0.740 -0.480; H -1.890 0.972 -0.432", "run_times": ["ωB97X-D3(BJ) relaxations of a neutral species, with its vibrations, and its single points in four functionals and with spin–orbit coupling, and its ions at that structure, its Hartree–Fock orbitals and its dipole in small fields, in PySCF (7 atoms): 296 s on 4 vCPUs (AMD EPYC).", "ωB97X-D3(BJ) single points of a neutral and its cation, with the neutral's Hartree–Fock orbitals and G0W0 levels, in PySCF (7 atoms): 20 s on 4 vCPUs (AMD EPYC)."]}